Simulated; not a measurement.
{"formula": "Tl3Pb2SbS6", "space_group": "C2/m", "property": "refractive index and optical absorption", "method": {"name": "r²SCAN with spin–orbit coupling, by independent particles, with the shift that would give HSE06's gap without the coupling, and without excitons, local fields or phonons", "program": "dft", "known_error": "In our tests it missed 15 measured gaps of compounds of Tl, Pb or Bi by 0.4 eV on average, mostly too low, and eight refractive indices were 4% too high."}, "notes": ["Each transition is smeared by 0.1 eV, which limits how well an onset is placed.", "The remaining notes are on the crystal's structure and ground state.", "Without spin–orbit coupling, the gap in r²SCAN+rVV10 of a compound of Pb, Bi or Po can be far wider than the real one, as it is in PbTe and Bi₂Te₃."], "caution": "Some of these results are doubtful; see the notes after them.", "values": {"refractive_index_at_long_wavelengths": 3.54, "electronic_permittivity": 12.6, "refractive_index_at_589_nm": 3.39, "refractive_index_at_589_nm_by_polarisation": {"at 34° from c": 3.16, "along b": 3.46, "at 17° from a": 3.54}, "birefringence_at_long_wavelengths": 0.176, "birefringence_at_589_nm": 0.375, "abbe_number": null, "onset_of_direct_absorption_at_1_per_μm_eV": 0.88, "onset_above_band_gap_eV": 0.33, "onset_of_direct_absorption_at_10_per_μm_eV": 1.32, "direct_absorption_at_589_nm_per_μm": 10, "efficiency_of_an_ideal_solar_cell_0.5_μm_thick_by_direct_absorption_percent": 13.2}, "structure": {"cell": {"a": 7.259, "b": 12.113, "c": 7.503, "beta": 107.32}, "sites": [["Tl", "2a", 0, 0, 0], ["Tl", "4g", 0, 0.322, 0], ["Pb", "4h", 0, 0.1646, 0.5], ["Sb", "2d", 0, 0.5, 0.5], ["S", "4i", 0.2894, 0, 0.7289], ["S", "8j", 0.211, 0.354, 0.7026]], "relaxed_in": "r²SCAN+rVV10", "starting_structure": "a calculated one from the Alexandria database"}, "ground_state": {"method": "r²SCAN+rVV10", "program": "dft", "energy_above_hull_meV_per_atom": 32, "magnetic_order": "none"}, "notes_on_the_results": {"notes": ["Every transition is moved up by 0.37 eV, which without the coupling would make the least direct gap 0.89 eV, as in HSE06. The coupling narrows r²SCAN's least direct gap by 0.03 eV, to 0.50 eV, which the shift makes 0.87 eV. It narrows r²SCAN's band gap by 0.03 eV, and the same change turns the 0.58 eV in HSE06 into 0.55 eV.", "Some polarisation reaches 1 per μm at 0.87 eV, and at 1.07 eV all of them do, a spread of 0.20 eV. The first polarisation lies at 4° from a and the last along b, 90° apart.", "Up to 8 eV, the mean ε₂, smoothed by 0.1 eV, has peaks of 8.0 at 1.5 eV and 15 at 3.8 eV.", "Light of 589 nm lies above the direct gap, so the index there is the real part of a complex one, which we haven't tested and which can change fast with the wavelength. The mean index rises by 0.5902 from 656 to 486 nm, for an Abbe number of 4.1, which doesn't count, since the crystal absorbs at or near those wavelengths.", "Sunlight (AM1.5G) offers 64.8 mA/cm² above the band gap of 0.55 eV, of which a film 500 nm thick on a mirror, with no reflection at its front, absorbs 50.9 by direct transitions. With only the radiative loss of a perfect absorber with that gap, a film's efficiency would be 13.2%.", "Without the coupling, by the same functional and shift, absorption would reach 1 per μm at 0.91 eV, which is 0.33 eV above its band gap of 0.58 eV; the spread between polarisations would be 0.21 eV; at 589 nm the absorption would be 10 per μm and the index 3.07; a film's efficiency would be 14.4%.", "The onsets share the error of HSE06's gap. In our tests on 27 semiconductors to which it gave under 1 eV, HSE06 missed the measured gap by 0.2 eV on average."]}, "run_times": {"this_property": ["r²SCAN single point, 2 runs (12 atoms): 10 s (30 k-points) and 26 s (135 k-points) on 4 vCPUs (Intel Xeon).", "r²SCAN single point with band energies, 3 runs (12 atoms, 84 k-points): from 11 s (bands at 30 k-points) to 27 s (bands at 142 k-points) on 16 vCPUs (Intel Xeon), summing to 57 s.", "r²SCAN single point with band energies (12 atoms, 84 k-points, bands at 15 k-points): 21 s on 4 vCPUs (Intel Xeon).", "HSE06 single point with band energies, 3 runs (12 atoms, 63 k-points): from 49 s (bands at 15 k-points) to 58 s (bands at 9 k-points) on 16 vCPUs (Intel Xeon), summing to 2.7 min.", "r²SCAN+SOC single point with band energies (12 atoms, 60 k-points, with a search for the band edges over many further k-points): 10 s on 16 vCPUs (AMD EPYC).", "r²SCAN+SOC ground state and band symmetries (12 atoms, 4×4×4 k-mesh): 88 s on 16 vCPUs (Intel Xeon).", "r²SCAN+SOC single point with independent-particle optics (12 atoms, 5×5×5 k-mesh, 10×10×10 k-mesh for the optics, 232 bands): 9.7 min on 16 vCPUs (Intel Xeon).", "r²SCAN single point with independent-particle optics (12 atoms, 5×5×5 k-mesh, 10×10×10 k-mesh for the optics, 116 bands): 73 s on 16 vCPUs (Intel Xeon).", "r²SCAN single point with independent-particle optics (12 atoms, 5×5×5 k-mesh, 116 bands, k·p interpolation between the k-points): 1.8 min on 4 vCPUs (Intel Xeon).", "Together these used 4.5 vCPU-hours."]}}